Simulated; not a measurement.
{"material": "a (100) superlattice of rutile TiO₂ and SnO₂, with 1 and 1 planes of cations in turn, stress-free", "wanted": "its permittivity, soft modes and gap, as a capacitor's dielectric", "series": ["a (hkl) superlattice of rutile TiO₂ and SnO₂, with 1 and 1 planes of cations in turn, stress-free: the layers' plane changes", "a (100) superlattice of rutile TiO₂ and another oxide, with 1 and 1 planes of cations in turn, stress-free: that oxide changes", "a (100) superlattice of rutile TiO₂ and SnO₂, stress-free: the number of planes of each changes"], "method": "Plane-wave PAW DFT in VASP 6.6.1 (a patched build, r10), at 0 K and without spin, in a neutral periodic cell, Ti₄Sn₄O₁₆. It has a cutoff of 600 eV, mostly the GW potentials, a correction for Pulay stress, and 16 k-points, moved a quarter of a step off Γ. The learned potential PET-MAD searched for distortions from 34 shaken starts, and PBEsol relaxed its lowest minimum. Each functional relaxed the atoms and the lattice itself, and went on downhill wherever a vibration at Γ was unstable, alone or with a strain, whose stiffness was taken from the learned potential. So only distortions with this cell's period were tried. Force constants are by central differences: along all 69 directions in PBEsol, and along the soft and polar ones (9 in r²SCAN+rVV10 and 9 in the LDA) in the others, with PBEsol's between the rest. Optical permittivities and Born charges are by perturbation theory, which VASP doesn't have for meta-GGAs. So each permittivity that is labelled r²SCAN+rVV10 has that functional's structure and forces, but PBEsol's optical part and Born charges on that structure. For fields of 1 MV/cm, the atoms are relaxed at fixed strain under the field's forces on their zero-field Born charges, with the symmetry that the field leaves. Gaps are on a finer mesh through Γ. A hybrid's is for the r²SCAN+rVV10 structure, as PBEsol's gap there plus the hybrid's change from it on a coarse mesh. The dielectric-dependent hybrid is PBE0 with its share of exact exchange set to 1 over PBEsol's mean optical permittivity there.", "definitions": "Permittivities are relative and at fixed strain, for one domain with classical ions at 0 K, and have no part from moving walls, hopping defects or carriers. a, b and c are the conventional axes of the ideal rutile structure, as this cell deforms them. Where it shears them, values along a, b and c are along the three perpendicular directions that lie nearest to them. A mean is a third of the trace. A numerical range is for every force constant being 0.1 eV/Å² stiffer or softer, and a permittivity is given as over a value where a direction that carries a dipole is too flat to resolve. The permittivity between two fields is the change in electric displacement over the change in field, each applied to the relaxed cell. An axis's soft mode is the lowest transverse vibration that gives at least a tenth of the ions' permittivity along it, or else the one that gives most. Where several give about a tenth, a slight change in the forces can change which that is. A negative frequency is an imaginary one. A polar distortion is one that allows a polarisation which the ions on their ideal sites wouldn't, and may be only a dopant's off-centring. Shifts are from the nearest ideal sites, less the anions' mean shift. Their polarisation has no part from the electrons, and includes that of the atoms that move around a dopant or vacancy, which isn't ferroelectricity. Space groups hold within 0.012 Å, and coordinations are Hoppe's effective ones. A cell's framework is the bonds of the cations on Ti's sites, up to 1.3 times each one's mean length. The cell counts as its phase while it keeps most of the ideal framework's bonds, gains few others, and keeps roughly its shape, so it may be tilted, distorted, or rebuilt around a dopant.", "known_errors": ["Against measurements, where the first method is judged by marks that were set beforehand. In these checks alone, a cell with any polar distortion counts as having a 1/ε of 0, since none of the measured crystals is ferroelectric.", "1/ε of rutile, anatase, SnO₂ and GeO₂ at room temperature, in r²SCAN+rVV10, PBEsol and the LDA: 7 values are off by a mean 27%, 31% and 21%, or with signs −23%, −31% and −19% (mark 20%). That misses.", "1/ε of rutile, titanates and BaZrO₃ under 50 K, in r²SCAN+rVV10, PBEsol and the LDA: 6 values are off by a mean 32%, 49% and 31%, or with signs −27%, −49% and −2.7% (mark 20%). That misses.", "1/ε between undoped oxides or their axes, in r²SCAN+rVV10, PBEsol and the LDA: 20 changes are off by 23%, 24% and 26% of their mean size (mark 50%); the sign is right in 20, 20 and 20 of 20 (mark 80%). That passes. Scored again afterwards, with each polar cell's own permittivity: 20 changes are off by 24%, 26% and 26% of their mean size; the sign is right in 20, 19 and 20 of 20.", "SrTiO₃'s permittivity between ±1 MV/cm at room temperature, from a fit that is probably extrapolated, and which of two directions in rutile a field lowers more, in r²SCAN+rVV10, PBEsol and the LDA: 1 value is off by 39%, 54% and 17%, or with signs 39%, 54% and 17% (mark 30%); the sign is right in 1, 1 and 1 of 1 (mark 100%). That misses.", "Undoped oxides' soft modes at room temperature, in r²SCAN+rVV10, PBEsol and the LDA: 11 values are off by a mean 17%, 27% and 15%, or with signs −14%, −27% and −9% (mark 15%). That misses.", "Undoped oxides' lattice constants at room temperature, in r²SCAN+rVV10, PBEsol and the LDA: 12 values are off by a mean 0.2%, 0.3% and 1.2%, or with signs −0.2%, −0.3% and −1.2% (mark 0.5%). That passes.", "Undoped oxides' optical permittivity, which for the first method is PBEsol's on its structure, in r²SCAN+rVV10, PBEsol and the LDA: 7 values are off by a mean 15%, 16% and 15%, or with signs 15%, 16% and 15% (mark 10%). That misses.", "Undoped oxides' gaps, mostly optical ones, in HSE06, the dielectric-dependent hybrid, r²SCAN+rVV10, PBEsol and the LDA: 18 values are off by a mean 8%, 6%, 29%, 42% and 40%, or with signs −2.6%, 3.0%, −29%, −42% and −40% (mark 10%); 11 changes are off by 38%, 20%, 38%, 48% and 43% of their mean size (mark 50%); the sign is right in 10, 11, 10, 9 and 10 of 11 (mark 80%). That passes.", "No superlattice has a check against measurements.", "Undoped rutile TiO₂ is much too soft here. Its permittivity in r²SCAN+rVV10 is about 270 along a and 440 along c, against a measured 90 and 167 at room temperature, and 115 and 251 at 4 K (Samara and Peercy). So it probably turns polar too readily with strain or dopants. In PBEsol even the stress-free crystal distorts, by its vibration at (½, ½, ¼), which the real one doesn't.", "A ferroelectric cell's permittivity is that of one frozen domain. So a dopant or strain that makes it more polar can lower it here, and yet raise it at room temperature, by bringing the Curie point nearer. No such permittivity has a check against measurements.", "A finer k-mesh moved a soft mode's force constant by up to 0.1 eV/Å² in rutile, anatase and SrTiO₃, which is about 3% of a permittivity of 100, and 30% of one of 1,000. Equivalent axes can differ by as much. Four cases were repeated whole on finer meshes, which moved their gaps by under 1%.", "In the first 63 repeats in Quantum ESPRESSO, with other potentials, PBEsol's 1/ε differed by a median 3%. Soft crystals differed more: KTaO₃'s permittivity was about 330 here and 2,500 there, and BaO's 109 and 75.", "The learned potential slightly favours polar forms. Of the first 135 cells that were searched again from another seed, two ended lower, by 1 and 4 meV per formula unit. "], "doubts": ["Some of these results are doubtful; see the notes after them."], "static_permittivity_normal_to_the_layers": {"r²SCAN+rVV10": 21.5, "PBEsol": 22.6, "LDA": 22.1}, "static_permittivity_along_a_b_c": {"r²SCAN+rVV10": [21.5, 21.5, 61.5], "PBEsol": [22.6, 22.6, 42.4], "LDA": [22.1, 22.1, 86.0]}, "mean_static_permittivity": {"r²SCAN+rVV10": 34.9, "PBEsol": 29.2, "LDA": 43.4}, "principal_static_permittivities": {"r²SCAN+rVV10": [18.1, 25.0, 61.5], "PBEsol": [19.5, 25.7, 42.4], "LDA": [19.0, 25.2, 86.0]}, "optical_permittivity_along_a_b_c": {"PBEsol on the r²SCAN+rVV10 structure": [5.34, 5.34, 6.27], "PBEsol": [5.31, 5.31, 6.13], "LDA": [5.32, 5.32, 6.32]}, "normal to the layers": {"static_permittivity's_numerical_range": {"r²SCAN+rVV10": [21.4, 21.7], "PBEsol": [22.4, 22.8], "LDA": [22.0, 22.3]}, "permittivity_between_fields_of_±1_MV_per_cm": {"r²SCAN+rVV10": 21.6, "PBEsol": 22.6, "LDA": 22.1}, "polarisation_gained_in_each_field_uC_per_cm2": {"r²SCAN+rVV10": [1.82, 1.82], "PBEsol": [1.91, 1.91], "LDA": [1.87, 1.87]}, "energy_stored_in_each_field_J_per_cm3": {"r²SCAN+rVV10": [0.91, 0.91], "PBEsol": [0.95, 0.95], "LDA": [0.93, 0.93]}}, "soft_mode_along_a_b_c_per_cm": {"r²SCAN+rVV10": [247, 247, 124], "PBEsol": [231, 231, 140], "LDA": [237, 237, 108]}, "its_share_of_the_ions'_permittivity": {"r²SCAN+rVV10": [0.31, 0.31, 0.63], "PBEsol": [0.33, 0.33, 0.43], "LDA": [0.32, 0.32, 0.71]}, "the_cell's_lowest_and_highest_optical_vibration_per_cm": {"PBEsol": [52, 769]}, "gap_eV": {"r²SCAN+rVV10": 2.36, "PBEsol": 1.93, "LDA": 1.87, "HSE06": 3.59, "dielectric-dependent hybrid": 3.62}, "dielectric-dependent_hybrid's_share_of_exact_exchange": 0.177, "space_group": {"r²SCAN+rVV10": "Cmm2, with a polar distortion", "PBEsol": "Cmm2, with a polar distortion", "LDA": "Cmm2, with a polar distortion"}, "a_b_c_A": {"r²SCAN+rVV10": [4.678, 4.678, 3.076], "PBEsol": [4.696, 4.696, 3.077], "LDA": [4.653, 4.653, 3.051]}, "angles_deg": {"r²SCAN+rVV10": [90.0, 90.0, 90.4], "PBEsol": [90.0, 90.0, 90.5], "LDA": [90.0, 90.0, 90.3]}, "volume_per_formula_unit_A3": {"r²SCAN+rVV10": 33.66, "PBEsol": 33.93, "LDA": 33.03}, "mean_polar_shift_of_Ti_along_a_b_c_A": {"r²SCAN+rVV10": [0.0, 0.0, 0.113], "PBEsol": [0.0, 0.0, 0.14], "LDA": [0.0, 0.0, 0.094]}, "polarisation_of_the_ions'_shifts_by_formal_charges_uC_per_cm2": {"r²SCAN+rVV10": 11.0, "PBEsol": 13.5, "LDA": 9.2}, "what_explains_them_in_r²SCAN+rVV10": {"by_element": {"Sn": {"mean_bond_A": 2.051, "shortest_bond_A": 2.04, "coordination": 6.0, "largest_shift_A": 0.0, "mean_PBEsol_born_charge_along_a_b_c_e": [5.03, 5.03, 4.39]}, "Ti": {"mean_bond_A": 1.957, "shortest_bond_A": 1.893, "coordination": 5.7, "largest_shift_A": 0.11, "mean_PBEsol_born_charge_along_a_b_c_e": [4.97, 4.97, 7.05]}, "O": {"largest_shift_A": 0.06, "mean_PBEsol_born_charge_along_a_b_c_e": [-2.5, -2.5, -2.86]}}, "framework's_bonds": {"ideal": 48, "lost": 0, "new": 0}, "valence_edge": {"over_the_mean_potential_at_the_oxygen_cores_eV": 122.66, "elements'_shares": {"O": 1.0}}, "conduction_edge": {"over_the_mean_potential_at_the_oxygen_cores_eV": 125.02, "elements'_shares": {"Ti": 0.73, "Sn": 0.14, "O": 0.13}}}, "changes": {"from": "rutile TiO₂, stress-free", "1000 over the mean static permittivity": {"r²SCAN+rVV10": 25.6, "PBEsol": 32.2, "LDA": 18.9, "methods_agree_on_the_sign": "yes"}, "the gap, in eV": {"r²SCAN+rVV10": 0.15, "PBEsol": 0.06, "LDA": 0.03, "HSE06": 0.19, "dielectric-dependent hybrid": 0.62, "methods_agree_on_the_sign": "yes"}}, "r²SCAN+rVV10_structure": {"cell_A": [[4.662, 4.662, 0.0], [4.694, -4.694, 0.0], [-4.678, 0.016, -6.153]], "fractional_positions": {"Sn": "0.3764 0.8764 0.7528; 0.1264 0.6264 0.2528; 0.8764 0.3764 0.7528; 0.6264 0.1264 0.2528", "Ti": "0.2423 0.2423 0.4847; 0.9923 0.9923 0.9847; 0.7423 0.7423 0.4847; 0.4923 0.4923 0.9847", "O": "0.3766 0.1888 0.7531; 0.3766 0.5644 0.7531; 0.0481 0.7515 0.5031; 0.4550 0.7515 0.5031; 0.1266 0.3144 0.2531; 0.1266 0.9388 0.2531; 0.2050 0.5015 0.0031; 0.8766 0.0644 0.7531; 0.8766 0.6888 0.7531; 0.5481 0.2515 0.5031; 0.9550 0.2515 0.5031; 0.6266 0.4388 0.2531; 0.2981 0.0015 0.0031; 0.7050 0.0015 0.0031; 0.6266 0.8144 0.2531; 0.7981 0.5015 0.0031"}}, "notes_on_the_results": {"doubts": ["In r²SCAN+rVV10 and the LDA the cell is polar, so its permittivity may be a frozen ferroelectric's, and far from that at room temperature."]}, "run_times": ["a search with the learned potential PET-MAD, 3 runs (24 atoms): 56 to 134 s each on 16 vCPUs (AMD EPYC).", "PBEsol relaxation in VASP, 8 runs (24 atoms): 154 to 585 s each on 16 vCPUs (AMD EPYC, Intel Xeon).", "PBEsol forces on displaced atoms in VASP, 11 runs (24 atoms): 512 to 931 s each on 16 vCPUs (AMD EPYC, Intel Xeon).", "r²SCAN+rVV10 relaxation in VASP, 4 runs (24 atoms): 811 to 1,492 s each on 16 vCPUs (AMD EPYC).", "PBEsol permittivity and Born charges by perturbation theory in VASP, 4 runs (24 atoms): 1,183 to 1,533 s each on 16 vCPUs (AMD EPYC).", "r²SCAN+rVV10 forces on displaced atoms in VASP, 7 runs (24 atoms): 638 to 1,224 s each on 16 vCPUs (AMD EPYC, Intel Xeon).", "r²SCAN+rVV10 relaxation under constant forces in VASP (24 atoms): 746 s on 16 vCPUs (AMD EPYC).", "r²SCAN+rVV10 levels on a fine mesh in VASP (24 atoms): 508 s on 16 vCPUs (AMD EPYC).", "PBEsol relaxation under constant forces in VASP (24 atoms): 271 s on 16 vCPUs (AMD EPYC).", "PBEsol levels on a fine mesh in VASP, 4 runs (24 atoms): 183 to 339 s each on 16 vCPUs (AMD EPYC, Intel Xeon).", "LDA relaxation in VASP, 3 runs (24 atoms): 307 to 877 s each on 16 vCPUs (AMD EPYC).", "LDA forces on displaced atoms in VASP, 3 runs (24 atoms): 286 to 532 s each on 16 vCPUs (AMD EPYC, Intel Xeon).", "LDA permittivity and Born charges by perturbation theory in VASP (24 atoms): 3,101 s on 16 vCPUs (AMD EPYC).", "LDA relaxation under constant forces in VASP (24 atoms): 223 s on 16 vCPUs (AMD EPYC).", "LDA levels on a fine mesh in VASP (24 atoms): 332 s on 16 vCPUs (AMD EPYC).", "HSE06 single point in VASP, 3 runs (24 atoms): 625 to 667 s each on 32 vCPUs (AMD EPYC, Intel Xeon).", "dielectric-dependent hybrid single point in VASP (24 atoms): 613 s on 32 vCPUs (Intel Xeon)."]}